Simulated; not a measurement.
{"property": "XPS core-level shifts at a defect", "host": "α-Al₂O₃", "formula": "Al2O3", "space_group": "R-3c", "defect": "C on a site of O next to La on a site of Al", "symbol": "C_O–La_Al(0)", "charge": 0, "series": ["Core-level shifts of C in α-Al₂O₃", "Core-level shifts of the host's atoms around a guest on a site of O next to La on a site of Al in α-Al₂O₃"], "method": "Every value is calculated by DFT, and not measured, in the plane-wave PAW program VASP 6.6.1. The cell has 190 sites, on a lattice from r²SCAN in our DFT code, with one mean-value k-point, a cutoff of 410 eV and the PAW files Al_GW, C, La and O. The start is the lowest state of this charge in an earlier search of many sites, shapes and spins, in r²SCAN and HSE06. Its relaxation is in the meta-GGA r²SCAN, as a closed shell. That state's bonds, charges and core levels are used to choose at most three atoms, within 5.5 Å of the defect. On that structure, r²SCAN, the screened hybrid HSE06 and the GGA PBEsol give each one's binding energy as the difference of two total energies (ΔSCF), without and with a whole core hole. Its electron leaves the cell, the valence electrons relax, and the atoms and the other core electrons are held. The hole has no spin, and there is no spin–orbit coupling. Such an energy holds a constant of the PAW file, so only its shift is given, from a reference in the same supercell. Our own code aligns each cell with the perfect one by its far atoms' core levels, and takes out the potential of a charged defect's images, as Kumagai and Oba's point charges (Phys. Rev. B 89, 195205) in the crystal's calculated static permittivity. Bader charges are from critic2, with the smooth valence density summed in the whole density's basins, so they can differ from all-electron ones. The warm-ups start from neutral atoms' density, which in a charged cell draws a harmless warning from VASP's mixer (BRMIX).", "definitions": "A positive shift is to a higher binding energy. It's that between two peaks of one sample, with one Fermi level, in the limit of few defects. A defect that moves the Fermi level also moves all the peaks together, which isn't counted. A charged defect's own potential is counted, with no screening by free carriers or by a nearby defect of the other sign. The initial-state part is from the Kohn–Sham core level in the ground state, and the screening part is the rest, which is negative where the electrons screen the hole better than at the reference. The final state is the one that an SCF with a closed shell reached, and there are no satellites, widths or intensities. Few atoms lie beside a dilute defect, so a shift doesn't show that its peak could be seen. A small v is a vacancy.", "lab_check": "This method missed its lab check, whose mark was a mean miss of 25%. On 36 shifts of a host's atom with one or two known bonds changed, r²SCAN's mean miss was 0.63 eV, or 56% of the measured shifts' mean size (59% in HSE06 and 52% in PBEsol). Of the 34 that were measured at 0.3 eV or more, it gave 33 the right sign and 1 almost no shift, but it gave the smaller shift of Si–H in silicon the wrong sign. All are lines of O, C, Si, Ge or As, so no metal's line was checked, and none was measured at a lone defect in a bulk crystal. They are of the same bond at a surface, at an interface or in a film, where its strain, screening and charge differ. Our shift was too large in 13 of the 14 where our defect was charged (mostly O–H), and too small in 15 of the 22 where it was neutral. On 6 shifts between two forms of a guest, mostly in heavily doped or implanted samples, r²SCAN's mean miss was 2.55 eV (89%), with every sign right. Most of that miss is from two shifts in SiO₂ between forms of opposite charge, which it made about 2.5 times too large.", "known_error": "In our tests in r²SCAN, a cell about twice as large moved 35 shifts at 16 charged defects by a mean 0.02 eV (1.5% of their mean size) and at most 0.08, and 12 shifts at 6 neutral ones by a mean 0.04 eV (6%) and at most 0.15, at a deep defect in silicon. A cutoff of 600 eV with harder PAW files for the light elements moved 20 shifts by a mean 0.01 eV (0.7%). Like atoms' core levels in the perfect cells differ by up to 0.04 eV, and mostly by under 0.01, so a shift of under 0.1 eV means little. Searching 61 defects again, with three times the random moves, found a lower state at 7 of their 183 stable charges (4%).", "notes": ["A list of an atom's neighbours stops at twelve or fourteen, and may skip mere contacts, so more atoms can lie within its range of lengths.", "La's own line isn't given, as charge that falls into its 4f shell splits that line.", "In our tests on a few gas molecules, the frozen core of this PAW file for Al put two Al 2p shifts a mean 0.15 eV (12%) off all-electron ΔSCF's in PySCF."], "lines": [{"line": "C 1s", "atom": "C1", "which": "the defect's own C", "neighbours_in_r²SCAN": "1 O at 1.71 Å, 3 Al at 1.90 to 1.98 Å and 1 La at 2.19 Å", "Bader_charge_in_r²SCAN_e": -1.56, "against": "the line of C_Al(+1) in the same crystal", "note": "With the hole in the reference the lowest empty level lies only 0.16 eV in r²SCAN and 0.14 eV in PBEsol above the highest filled one, at this k-point. So some charge may have fallen towards that hole, or another final state may lie close by, and this shift is less sure.", "shift_eV": {"r²SCAN": -9.2, "HSE06": -9.39, "PBEsol": -8.45}, "agreement_between_methods": "The three methods agree on the sign. They span 0.94 eV, or 10% of their mean size.", "parts_in_r²SCAN_eV": {"initial_state": -8.6, "screening": -0.6}, "alignment_and_images_included_in_r²SCAN_eV": -0.14, "reference_sites_in_r²SCAN": [{"neighbours": "3 O at 1.30 Å", "Bader_charge_e": 2.31}]}, {"line": "Al 2p", "atom": "Al5", "which": "the Al whose bonds the defect changes most, or one of several such, which is on or near a site of its own, 1.9 Å from the nearest part of the defect", "neighbours_in_r²SCAN": "4 O at 1.76 to 2.19 Å and 1 C at 1.91 Å", "Bader_charge_in_r²SCAN_e": 2.46, "against": "the line of Al in the perfect crystal", "shift_eV": {"r²SCAN": -0.84, "HSE06": -0.81, "PBEsol": -0.78}, "agreement_between_methods": "The three methods agree on the sign. They span 0.06 eV, or 7% of their mean size.", "parts_in_r²SCAN_eV": {"initial_state": -0.65, "screening": -0.19}, "alignment_and_images_included_in_r²SCAN_eV": 0.16, "reference_sites_in_r²SCAN": [{"neighbours": "6 O at 1.86 to 1.97 Å", "Bader_charge_e": 2.51}]}, {"line": "O 1s", "atom": "O3", "which": "the O whose bonds the defect changes most, or one of several such, which is on or near a site of its own, 1.7 Å from the nearest part of the defect", "neighbours_in_r²SCAN": "1 C at 1.71 Å and 4 Al at 1.83 to 2.20 Å", "Bader_charge_in_r²SCAN_e": -1.41, "against": "the line of O in the perfect crystal", "shift_eV": {"r²SCAN": 0.33, "HSE06": 0.37, "PBEsol": 0.4}, "agreement_between_methods": "The three methods agree on the sign. They span 0.07 eV, or 19% of their mean size.", "parts_in_r²SCAN_eV": {"initial_state": 1.16, "screening": -0.83}, "alignment_and_images_included_in_r²SCAN_eV": 0.16, "reference_sites_in_r²SCAN": [{"neighbours": "4 Al at 1.86 to 1.97 Å", "Bader_charge_e": -1.67}]}], "structure_in_r²SCAN": {"shape": "One C lies 0.81 Å from a 4-fold site of O, with 1 O at 1.71 Å, 3 Al at 1.90 to 1.98 Å and 1 La at 2.19 Å. One La lies 0.63 Å from a 6-fold site of Al, with 9 O at 2.18 to 3.03 Å and 1 C at 2.19 Å. Those two atoms are 2.19 Å apart.", "largest_force_eV_per_Å": 0.03, "triplet_above_the_closed_shell_at_this_structure_and_k_point_eV": 2.95, "nearest_and_most_shifted_atoms": {"columns": "atom, x, y and z (Å from the defect's middle), Bader charge (e), and initial-state shift (eV; Al 2p, C 1s and O 1s) from its own site in the perfect crystal, or for one of the defect's own atoms from its reference", "rows": ["C1 -0.411 1.009 0.129 -1.56 -8.60", "La2 0.411 -1.009 -0.129 +1.95 –", "O3 -0.402 2.717 0.140 -1.41 +1.16", "Al4 0.590 1.480 1.669 +2.46 -0.48", "Al5 0.473 1.529 -1.481 +2.46 -0.65", "Al6 -2.010 0.249 1.020 +2.46 -0.33", "O7 2.543 -1.374 0.178 -1.59 -0.40", "O8 -0.603 -2.943 0.161 -1.59 -0.46", "O9 -1.039 -1.277 -2.100 -1.62 -0.41", "O10 1.265 0.086 -2.166 -1.63 -0.29", "O11 -1.160 1.415 2.461 -1.67 -0.25", "O12 -1.217 1.665 -2.171 -1.67 -0.09", "O13 2.106 1.480 0.219 -1.65 -0.62", "O14 -2.944 1.572 0.148 -1.68 -0.09", "Al15 -1.985 2.882 -0.765 +2.51 +0.01", "O16 1.282 -2.545 -2.069 -1.63 -0.55", "O17 1.458 0.039 2.310 -1.68 +0.48", "Al18 0.487 4.233 1.009 +2.51 +0.45"]}, "references": {"C_Al(+1)": "One C lies 0.86 Å from a 6-fold site of Al, with 3 O at 1.30 Å."}, "primitive_cell_Å": ["-4.7596 0.0000 0.0000", "2.3798 -4.1219 0.0000", "-2.3798 1.3740 4.3321"], "supercell_matrix": [[-2, -3, -1], [0, 2, -1], [3, 0, -1]], "nearest_image_Å": 12.7}, "run_times": ["r²SCAN relaxation in VASP, with core levels and a triplet's single point, 2 runs (190 atoms): 694 to 907 s each on 16 vCPUs (AMD EPYC, Intel Xeon).", "r²SCAN relaxation of the perfect cell in VASP, with core levels and Bader charges (190 atoms): 284 s on 16 vCPUs (AMD EPYC).", "r²SCAN single point in VASP, and its Bader charges in critic2, 3 runs (190 atoms): 224 to 259 s each on 16 vCPUs (AMD EPYC).", "r²SCAN single points without a core hole and with each, in VASP, from a semilocal warm-up, 4 runs (190 atoms): 305 to 888 s each on 16 vCPUs (AMD EPYC, Intel Xeon).", "HSE06 single point without a core hole, in VASP, from a semilocal warm-up, 3 runs (190 atoms): 979 to 1,493 s each on 16 vCPUs (AMD EPYC).", "HSE06 single point with a core hole, in VASP, from a semilocal warm-up, 6 runs (190 atoms): 1,000 to 1,764 s each on 16 vCPUs (AMD EPYC, Intel Xeon).", "PBEsol single points without a core hole and with each, in VASP, from a semilocal warm-up, 4 runs (190 atoms): 150 to 370 s each on 16 vCPUs (AMD EPYC).", "PBEsol single point without a core hole, in VASP, from a semilocal warm-up (190 atoms): 63 s on 16 vCPUs (Intel Xeon)."]}